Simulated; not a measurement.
{"title": "First ligand exchange, on hydroxylated α-Al₂O₃(0001), with 15.3 bridging OH per nm²: SiI₄ binds at O–H and loses I as HI", "sort": "first ligand exchange", "process": "Steps of this sort occur in a precursor's half-cycle of atomic layer deposition. These molecules and this surface are one of many combinations that were calculated for comparison, and need not be a working process.", "equation": "O–H* + SiI₄ → O–SiI₃* + HI", "notation": "A star marks what is bound to the surface.", "surface": "hydroxylated α-Al₂O₃(0001), with 15.3 bridging OH per nm²", "molecules": ["SiI₄, silicon tetraiodide", "HI, hydrogen iodide"], "series": [{"series": "on several surfaces: SiI₄ binds at X–H and loses I as HI", "what_changes": "the surface", "here": "hydroxylated α-Al₂O₃(0001), with 15.3 bridging OH per nm²"}, {"series": "on hydroxylated α-Al₂O₃(0001), with 15.3 bridging OH per nm²: MI₄ binds at O–H and loses I as HI", "what_changes": "the central atom M", "here": "Si"}, {"series": "on hydroxylated α-Al₂O₃(0001), with 15.3 bridging OH per nm²: SiL₄ binds at O–H and loses L as HL", "what_changes": "the ligand L", "here": "I"}, {"series": "on hydroxylated α-Al₂O₃(0001), with 15.3 bridging OH per nm²: a precursor of Si binds at O–H and loses I as HI", "what_changes": "the rest of the precursor", "here": "SiI₄"}], "method": {"slab": "The slab was cut from the bulk crystal, with 4 Al–O₃–Al layers, of which the lowest is held. Each outer Al was replaced by three H. Its back is bare and relaxed. The cell has r²SCAN+rVV10's own lattice constants. For this record DFT relaxed all but the 35 held atoms of the slab's 154 (Al₄₉H₂₁O₈₄), in a periodic cell of 12.58 by 12.58 Å at 120° (1.37 nm²) that is 25 Å high. Any DFT that went into making the slab beforehand, as for its lattice constants, was done in our DFT code, another plane-wave PAW code.", "dft": "Plane-wave PAW DFT in VASP 6.6.1, with a cutoff of 500 eV, the Γ point alone, Gaussian smearing of 0.01 eV and a dipole correction. Each gas is one molecule in a box, at the same cutoff. The PAW datasets are VASP's Al, H_GW, I, O_GW_new and Si, whose projectors are applied in real space on slabs. Structures were converged on r²SCAN+rVV10's own forces, to 0.03 eV/Å unless a doubt says otherwise, by our optimiser, in which a learned potential only chooses the next point. Each energy is then a single point from a fresh start, with its total moment held at a whole number. Where a closed shell on a slab had orbitals that polarise easily, or a narrow gap, a start with opposed moments was tried too, and a triplet if that won, if the gap was narrow or, in r²SCAN+rVV10, if one atom had filled and empty levels close together. A molecule with a small gap was tried at other total moments. Other methods began from r²SCAN+rVV10's moments, and on a slab kept an open shell's total. The lowest state is given, and that search can miss a lower one. The values in HSE06-D3(BJ), rev-vdW-DF2 and RPBE are such single points on r²SCAN+rVV10's structures, and not those methods' own minima or saddles. RPBE has no dispersion term, so can put a state that dispersion binds, as it does a large adsorbed molecule, far too high. Short launches in RPBE start each run, seed its spins, and print the charges of r²SCAN+rVV10's orbitals, which they then hold still. Their energies and forces, of which VASP can warn, aren't used.", "search": "Paths were searched with the potential PET-MAD (PET-MAD-S 1.6, learned from r²SCAN without spin), with D3(BJ) added. From 18 choices of reacting atoms it relaxed 256 poses with the bonds half made, tried to climb from 37 of them to saddles, and drove the bonds from 20 other starts, and found 23 paths, repeats included. The choices were of these sorts: at an OH bonded to two Al, with that group's own hydrogen; at an OH bonded to two Al, with the proton of a neighbour, an OH bonded to two Al. A second learned potential made 141 further searches for saddles and relaxed 200 poses of the adsorbed gas. 6 of the lowest paths were then tried in DFT. The record gives one that runs downhill from the gas if there is one, and otherwise the lowest, preferring those without side reactions. Each saddle has a negative curvature in DFT, and was followed down on both sides. A lower path, or another reaction altogether, may exist. Any barrier between the gas and the path's start wasn't searched for in DFT.", "zero_point_terms": "They are harmonic, from the vibrations of 9 atoms at and around the reacting bonds, with all the others held. Each is for r²SCAN+rVV10's own states, and needn't suit a method whose value is between others. DFT's are from central differences of 0.03 Å, which soften the turning of an X–H, so that a free H₂'s or HF's reads up to about 200i cm⁻¹. "}, "known_errors": ["This sort of step missed our check against measurements. Against 4 measured apparent activation energies, of silanes with silica's OH and of water with Al–CH₃, with zero-point terms added, r²SCAN+rVV10 was off by 0.27 eV on average (31% of their mean size), and too low in 2. On the same structures the error was 0.26 eV (30%) in HSE06-D3(BJ), 0.28 eV (33%) in rev-vdW-DF2, 0.48 eV (56%) in RPBE. Of 5 differences over 0.3 eV between those cases, r²SCAN+rVV10 had the right sign in 3, and was off by 0.45 eV (55%) on average. One reference was measured in supercritical CO₂, and one is our slope through two measured rates. No barrier of a metal precursor, or on a nitride, was checked. As a rough test of energies, one molecule's ligand exchanges in r²SCAN+rVV10 released this share of a whole cycle's measured heat, which includes the film's condensation: 72% for Al₂O₃. These checks, and any counts of repeated searches, are from calculations in our DFT code, another code. On our DFT code's structures for 81 cases, VASP's barriers and energies differed from that code's by a mean 0.016 eV in r²SCAN+rVV10 (1.4% of their mean size), by 0.009 eV or less in HSE06-D3(BJ) and RPBE (under 1%), and by 0.031 eV in rev-vdW-DF2 (3%). In the 38 quickest of 64 cases that were repeated whole, r²SCAN+rVV10's values differed by a median 0.013 eV (1%). But three of those searches ended with another path or site, and had values up to fourfold, or 1.5 eV, apart.", "In 97 random steps of this kind, searched with one potential, a second search with twice the tries found a path more than 0.1 eV lower, or one with no barrier, in 16, where barriers averaged 0.9 eV. Three slower ones hadn't ended, and neither search can find a mechanism that wasn't among its routes.", "In our DFT code, a finer k-mesh moved barriers and reaction energies by under 0.01 eV on average (under 1%), and by 0.17 eV at most.", "Energies are electronic ones, extrapolated to no smearing, with no zero-point, thermal or entropy terms and no spin–orbit coupling. They hold for this slab and coverage, and the slab's size wasn't varied for this case."], "reacting_bonds": {"site_and_mechanism": "at an OH bonded to two Al, with that group's own hydrogen", "bonds_to_form": ["H151–I157", "Si155–O128"], "bonds_to_break": ["O128–H151", "Si155–I157"]}, "outcome": "Two saddles were found on the path.", "values": [{"quantity": "barrier", "definition": "The energy of saddle 1 less that of the path's start. It's the path's largest rise from a minimum to a later saddle.", "eV": {"r²SCAN+rVV10": 1.34, "HSE06-D3(BJ)": 1.23, "rev-vdW-DF2": 1.2, "RPBE": 1.65}, "agreement": "The slab's 3 methods with dispersion span 0.14 eV, or 10% of r²SCAN+rVV10's value.", "zero_point_term_to_add_eV": {"r²SCAN+rVV10": -0.04}}, {"quantity": "saddle's energy from the gas", "definition": "The energy of saddle 1 less that of the reactants apart. It's negative where the saddle lies below the gas's level.", "eV": {"r²SCAN+rVV10": 0.73, "HSE06-D3(BJ)": 0.32, "rev-vdW-DF2": 0.59, "RPBE": 1.91}, "agreement": "The slab's 3 methods with dispersion agree on the sign, and span 0.41 eV, or 56% of r²SCAN+rVV10's value. RPBE, without dispersion, has the same sign as r²SCAN+rVV10.", "zero_point_term_to_add_eV": {"r²SCAN+rVV10": -0.04}}, {"quantity": "reverse barrier, out of an earlier well", "definition": "The energy of saddle 1 less that of intermediate 2. It's the largest such rise on the way back from the path's end. Intermediate 2 comes before the step's own change is complete, and from the path's end back to it the largest rise is only 0.94 eV in r²SCAN+rVV10.", "eV": {"r²SCAN+rVV10": 1.6, "HSE06-D3(BJ)": 1.59, "rev-vdW-DF2": 1.43, "RPBE": 2.06}, "agreement": "The slab's 3 methods with dispersion span 0.17 eV, or 11% of r²SCAN+rVV10's value.", "zero_point_term_to_add_eV": {"r²SCAN+rVV10": 0.0}}, {"quantity": "largest rise", "definition": "Each method's own largest rise from one state to a later one, between the reactants and the products, among the states that it calculated. In r²SCAN+rVV10 it's from the path's start to saddle 1.", "eV": {"r²SCAN+rVV10": 1.34, "HSE06-D3(BJ)": 1.23, "rev-vdW-DF2": 1.2, "RPBE": 1.91}, "agreement": "The slab's 3 methods with dispersion span 0.14 eV, or 10% of r²SCAN+rVV10's value.", "zero_point_term_to_add_eV": {"r²SCAN+rVV10": -0.04}}, {"quantity": "adsorption energy", "definition": "The energy of the path's start less that of the reactants apart. It's negative where the gas binds, before it reacts. Places near the reacting sites were searched, and DFT also began from the lowest pose of a separate search over the whole face.", "eV": {"r²SCAN+rVV10": -0.62, "HSE06-D3(BJ)": -0.92, "rev-vdW-DF2": -0.6, "RPBE": 0.26}, "agreement": "The slab's 3 methods with dispersion agree on the sign, and span 0.32 eV, or 52% of r²SCAN+rVV10's value. RPBE, without dispersion, has the opposite sign to r²SCAN+rVV10.", "zero_point_term_to_add_eV": {"r²SCAN+rVV10": 0.01}}, {"quantity": "reaction energy", "definition": "The energy of the products apart less that of the reactants apart. It's negative where the step releases energy. The surface after was relaxed from this path's end, and may not be in its lowest form.", "eV": {"r²SCAN+rVV10": -0.37, "HSE06-D3(BJ)": -0.64, "rev-vdW-DF2": -0.33, "RPBE": 0.65}, "agreement": "The slab's 3 methods with dispersion agree on the sign, and span 0.31 eV, or 84% of r²SCAN+rVV10's value. RPBE, without dispersion, has the opposite sign to r²SCAN+rVV10.", "zero_point_term_to_add_eV": {"r²SCAN+rVV10": -0.17}}, {"quantity": "reaction energy to the lowest product found", "definition": "The same equation's energy, to the lowest product of a separate search over sites and conformers, which a learned potential proposed and DFT relaxed. No path to that product was calculated. This case's series take this value. Its route or site, before it relaxed: at an OH bonded to two Al, with the proton of a neighbour, an OH bonded to two Al. In it O114 is bonded to Si155, Al110 and Al100; O128 is bonded to H151, Al109, Si155 and Al100; Si155 is bonded to O114, O121, O128, I158, I157 and I159. It's the lower of the two in r²SCAN+rVV10, but in RPBE the product of the plain reaction energy lies lower.", "eV": {"r²SCAN+rVV10": -0.61, "HSE06-D3(BJ)": -0.98, "rev-vdW-DF2": -0.6, "RPBE": 0.85}, "agreement": "The slab's 3 methods with dispersion agree on the sign, and span 0.38 eV, or 62% of r²SCAN+rVV10's value. RPBE, without dispersion, has the opposite sign to r²SCAN+rVV10."}, {"quantity": "reaction energy before anything leaves", "definition": "The energy of the path's end less that of the reactants apart.", "eV": {"r²SCAN+rVV10": -0.8, "HSE06-D3(BJ)": -1.19, "rev-vdW-DF2": -0.76, "RPBE": 0.75}, "agreement": "The slab's 3 methods with dispersion agree on the sign, and span 0.43 eV, or 54% of r²SCAN+rVV10's value. RPBE, without dispersion, has the opposite sign to r²SCAN+rVV10.", "zero_point_term_to_add_eV": {"r²SCAN+rVV10": -0.13}}, {"quantity": "desorption energy of what leaves", "definition": "The energy of the products apart less that of the path's end. It includes the surface's relaxation afterwards, and no barrier to it was searched for.", "eV": {"r²SCAN+rVV10": 0.42, "HSE06-D3(BJ)": 0.55, "rev-vdW-DF2": 0.43, "RPBE": -0.09}, "agreement": "The slab's 3 methods with dispersion agree on the sign, and span 0.13 eV, or 31% of r²SCAN+rVV10's value. RPBE, without dispersion, has the opposite sign to r²SCAN+rVV10.", "zero_point_term_to_add_eV": {"r²SCAN+rVV10": -0.04}}], "rate_constants": {"about": "log₁₀ of rates in s⁻¹ over one saddle at one site, by harmonic transition-state theory. Each takes its method's energies, and r²SCAN+rVV10's quantum vibrations of the atoms that the zero-point terms cover, with those under 50 cm⁻¹ raised to that. The spread is that of the methods with dispersion. It isn't the whole error, since tunnelling, other paths, anharmonic motion and the other atoms' entropy are left out. None is given where a barrier is too low for the theory, or from a molecule that the method binds by under 3kT. They haven't been checked against measurements, and aren't rates of growth or etching.", "tables": [{"of": "From the gas over saddle 1. It's for a free site and an ideal gas at 1 Torr, and holds while adsorbed molecules mostly desorb again. None is given where they would mostly fill the site.", "rates": [{"celsius": 100, "log10_per_second": {"r²SCAN+rVV10": -10.1, "HSE06-D3(BJ)": -4.6, "rev-vdW-DF2": -8.3, "RPBE": -26.1}, "spread_in_decades": 5.5}, {"celsius": 200, "log10_per_second": {"r²SCAN+rVV10": -7.9, "HSE06-D3(BJ)": -3.5, "rev-vdW-DF2": -6.5, "RPBE": -20.5}, "spread_in_decades": 4.4}, {"celsius": 300, "log10_per_second": {"r²SCAN+rVV10": -6.4, "HSE06-D3(BJ)": -2.8, "rev-vdW-DF2": -5.3, "RPBE": -16.8}, "spread_in_decades": 3.6}, {"celsius": 400, "log10_per_second": {"r²SCAN+rVV10": -5.4, "HSE06-D3(BJ)": -2.3, "rev-vdW-DF2": -4.4, "RPBE": -14.2}, "spread_in_decades": 3.1}]}, {"of": "From the path's start over saddle 1. The molecule can desorb instead, so this doesn't rank gases by how readily they react.", "rates": [{"celsius": 100, "log10_per_second": {"r²SCAN+rVV10": -5.0, "HSE06-D3(BJ)": -3.5, "rev-vdW-DF2": -3.0, "RPBE": null}, "spread_in_decades": 2.0}, {"celsius": 200, "log10_per_second": {"r²SCAN+rVV10": -1.2, "HSE06-D3(BJ)": 0.0, "rev-vdW-DF2": 0.4, "RPBE": null}, "spread_in_decades": 1.6}, {"celsius": 300, "log10_per_second": {"r²SCAN+rVV10": 1.3, "HSE06-D3(BJ)": 2.3, "rev-vdW-DF2": 2.6, "RPBE": null}, "spread_in_decades": 1.3}, {"celsius": 400, "log10_per_second": {"r²SCAN+rVV10": 3.0, "HSE06-D3(BJ)": 3.8, "rev-vdW-DF2": 4.1, "RPBE": null}, "spread_in_decades": 1.1}]}, {"of": "Backwards from intermediate 2 over saddle 1.", "rates": [{"celsius": 100, "log10_per_second": {"r²SCAN+rVV10": -9.7, "HSE06-D3(BJ)": -9.7, "rev-vdW-DF2": -7.4, "RPBE": -16.0}, "spread_in_decades": 2.3}, {"celsius": 200, "log10_per_second": {"r²SCAN+rVV10": -5.2, "HSE06-D3(BJ)": -5.1, "rev-vdW-DF2": -3.3, "RPBE": -10.1}, "spread_in_decades": 1.9}, {"celsius": 300, "log10_per_second": {"r²SCAN+rVV10": -2.2, "HSE06-D3(BJ)": -2.1, "rev-vdW-DF2": -0.7, "RPBE": -6.2}, "spread_in_decades": 1.5}, {"celsius": 400, "log10_per_second": {"r²SCAN+rVV10": -0.1, "HSE06-D3(BJ)": 0.0, "rev-vdW-DF2": 1.2, "RPBE": -3.5}, "spread_in_decades": 1.3}]}]}, "notes": ["Si155–I157 parted between intermediate 1 and intermediate 2, along a rough scan that rose by 0.05 eV at most and stayed below the highest saddle.", "Where two minima follow each other on the path, the saddle between them wasn't located. They can differ in conformation or in bonding.", "HSE06-D3(BJ)'s exact exchange is on VASP's coarser grid (PRECFOCK = Fast). "], "states": {"about": "All of these are r²SCAN+rVV10's, unless a key names another method. An atom's number is its place in the cell, and a bonded neighbour is any atom within about 1.3 times the sum of the covalent radii, which at a saddle can be a mere contact. Energies count from the surface before the step, with any arriving gas far away. An imaginary wavenumber is from DFT's curvature along a direction that the optimiser's model gave, so its size is roughly a lower limit. Stiff vibrations are the harmonic ones above 1300 cm⁻¹, of the atoms around the reacting bonds alone. A slab's gap and edges are those of the whole thin slab at its k-points, surface states and underside included, so they aren't the material's own. Where a molecule has no bound empty level, its LUMO is a state of its box. The dipole is the whole cell's, and is positive where its positive end is on top. Bader's charges are from VASP's smooth valence density, in basins that critic2 found, and in tests lay up to 0.23 e from those of our DFT code (about 6% of Si's, and 10% of H's). ", "in_order": [{"state": "the surface before the step", "is": "a minimum", "lengths_Å": {"O128–H151": 0.97}, "stiff_vibrations_per_cm": [3583], "bonded_neighbours_Å": {"O128": "H151 0.97, Al109 1.82, Al100 1.92", "H151": "O128 0.97"}, "bader_charges_e": {"O128": -1.53, "H151": 0.68}, "gap_eV": {"r²SCAN+rVV10": 4.97, "HSE06-D3(BJ)": 5.65}, "band_edges_from_the_vacuum_eV": {"r²SCAN+rVV10": {"highest_filled": -5.57, "lowest_empty": -0.6}, "HSE06-D3(BJ)": {"highest_filled": -6.32, "lowest_empty": -0.67}}, "dipole_e_Å": 0.85}, {"state": "the arriving gas", "is": "a molecule of SiI₄", "lengths_Å": {"Si155–I157": 2.44}, "bonded_neighbours_Å": {"Si155": "I157 2.44, I158 2.44, I159 2.44, I156 2.44", "I157": "Si155 2.44"}, "bader_charges_e": {"Si155": 1.9, "I157": -0.48}, "homo_lumo_gap_eV": {"r²SCAN+rVV10": 3.62, "HSE06-D3(BJ)": 4.26}}, {"state": "the path's start", "is": "a minimum", "energy_eV": -0.62, "lengths_Å": {"H151–I157": 3.53, "Si155–O128": 4.2, "O128–H151": 0.97, "Si155–I157": 2.43}, "stiff_vibrations_per_cm": [3580], "bonded_neighbours_Å": {"O128": "H151 0.97, Al109 1.82, Al100 1.93", "H151": "O128 0.97", "Si155": "I157 2.43, I159 2.44, I156 2.45, I158 2.45", "I157": "Si155 2.43"}, "bader_charges_e": {"O128": -1.52, "H151": 0.67, "Si155": 1.88, "I157": -0.44, "sum over the atoms from the gas": 0.06}, "gap_eV": {"r²SCAN+rVV10": 2.19, "HSE06-D3(BJ)": 3.16}, "dipole_e_Å": 0.9}, {"state": "saddle 1", "is": "a saddle", "energy_eV": 0.73, "lengths_Å": {"H151–I157": 2.85, "Si155–O128": 2.31, "O128–H151": 0.98, "Si155–I157": 2.48}, "angles_deg": {"O128–H151–I157": 111, "Si155–I157–H151": 60, "H151–O128–Si155": 101, "I157–Si155–O128": 88}, "imaginary_wavenumber_per_cm": 210, "stiff_vibrations_per_cm": [3489], "bonded_neighbours_Å": {"O128": "H151 0.98, Al109 2.01", "H151": "O128 0.98", "Si155": "I157 2.48, I156 2.48, I158 2.49, I159 2.62", "I157": "Si155 2.48"}, "bader_charges_e": {"O128": -1.43, "H151": 0.65, "Si155": 1.79, "I157": -0.42}, "gap_eV": {"r²SCAN+rVV10": 2.07, "HSE06-D3(BJ)": 2.73}, "dipole_e_Å": -0.12, "other_bonds_since_the_reactants": "Al100–O128 parted"}, {"state": "intermediate 1", "is": "a minimum", "energy_eV": 0.26, "lengths_Å": {"H151–I157": 2.82, "Si155–O128": 1.71, "O128–H151": 0.98, "Si155–I157": 2.6}, "other_bonds_since_the_reactants": "Al100–O128 and Al109–O128 parted"}, {"state": "intermediate 2", "is": "a minimum", "energy_eV": -0.87, "lengths_Å": {"H151–I157": 2.38, "Si155–O128": 1.61, "O128–H151": 1.0, "Si155–I157": 4.53}, "stiff_vibrations_per_cm": [3103], "bonded_neighbours_Å": {"O128": "H151 1.00, Si155 1.61", "H151": "O128 1.00", "Si155": "O128 1.61, I159 2.43, I158 2.45, I156 2.46", "I157": "none"}, "bader_charges_e": {"O128": -1.5, "H151": 0.65, "Si155": 2.35, "I157": -0.7}, "gap_eV": {"r²SCAN+rVV10": 3.18, "HSE06-D3(BJ)": 3.78}, "dipole_e_Å": -0.17, "other_bonds_since_the_reactants": "Al100–O128 and Al109–O128 parted"}, {"state": "saddle 2", "is": "a saddle", "energy_eV": 0.14, "lengths_Å": {"H151–I157": 1.63, "Si155–O128": 1.56, "O128–H151": 2.75, "Si155–I157": 4.45}, "angles_deg": {"O128–H151–I157": 144, "Si155–I157–H151": 25, "H151–O128–Si155": 86, "I157–Si155–O128": 69}, "stiff_vibrations_per_cm": [2222], "bonded_neighbours_Å": {"O128": "Si155 1.56", "H151": "I157 1.63", "Si155": "O128 1.56, I159 2.46, I158 2.49, I156 2.51", "I157": "H151 1.63"}, "bader_charges_e": {"O128": -1.51, "H151": 0.01, "Si155": 2.34, "I157": 0.02}, "gap_eV": {"r²SCAN+rVV10": 4.03, "HSE06-D3(BJ)": 4.66}, "dipole_e_Å": -0.27, "other_bonds_since_the_reactants": "Al100–O128 and Al109–O128 parted"}, {"state": "the path's end", "is": "a minimum", "energy_eV": -0.8, "lengths_Å": {"H151–I157": 1.63, "Si155–O128": 1.58, "O128–H151": 6.86, "Si155–I157": 5.23}, "stiff_vibrations_per_cm": [2264], "bonded_neighbours_Å": {"O128": "Si155 1.58, Al109 1.91", "H151": "I157 1.63", "Si155": "O128 1.58, I159 2.46, I156 2.49, I158 2.51", "I157": "H151 1.63"}, "bader_charges_e": {"O128": -1.58, "H151": -0.07, "Si155": 2.32, "I157": 0.07}, "gap_eV": {"r²SCAN+rVV10": 3.45, "HSE06-D3(BJ)": 4.42}, "dipole_e_Å": 0.43, "other_bonds_since_the_reactants": "Al100–O128 parted"}, {"state": "the surface after the step", "is": "a minimum", "lengths_Å": {"Si155–O128": 1.58}, "bonded_neighbours_Å": {"O128": "Si155 1.58, Al109 1.91", "Si155": "O128 1.58, I159 2.46, I156 2.49, I158 2.50"}, "bader_charges_e": {"O128": -1.58, "Si155": 2.32}, "gap_eV": {"r²SCAN+rVV10": 3.44, "HSE06-D3(BJ)": 4.41}, "band_edges_from_the_vacuum_eV": {"r²SCAN+rVV10": {"highest_filled": -6.18, "lowest_empty": -2.74}, "HSE06-D3(BJ)": {"highest_filled": -6.94, "lowest_empty": -2.53}}, "dipole_e_Å": 0.39, "other_bonds_since_the_reactants": "Al100–O128 parted"}, {"state": "the leaving gas", "is": "a molecule of HI", "lengths_Å": {"H151–I157": 1.61}, "stiff_vibrations_per_cm": [2342], "bonded_neighbours_Å": {"H151": "I157 1.61", "I157": "H151 1.61"}, "bader_charges_e": {"H151": -0.04, "I157": 0.04}, "homo_lumo_gap_eV": {"r²SCAN+rVV10": 5.61, "HSE06-D3(BJ)": 6.2}}]}, "structures": {"about": "Positions in Å of the reacting groups and the atoms that hold them, with the vacuum along +z. The slab is periodic in its plane, so two bonded atoms may be printed a cell apart. The minima and saddles are r²SCAN+rVV10's.", "the path's start": "Al100 1.80 5.18 11.38; Al109 3.57 3.13 11.71; O128 3.17 4.65 12.63; H151 3.92 5.27 12.65; Si155 3.43 4.46 16.81; I156 3.93 2.19 16.03; I157 5.07 6.01 15.90; I158 1.18 5.13 16.13; I159 3.53 4.48 19.25", "saddle 1": "Al100 1.69 5.23 11.23; Al109 3.60 3.13 11.83; O128 3.41 4.41 13.37; H151 4.16 5.02 13.19; Si155 3.44 4.35 15.68; I156 4.06 1.95 15.59; I157 5.16 6.14 15.61; I158 1.05 5.05 15.67; I159 3.48 4.32 18.30", "saddle 2": "Al100 1.68 5.21 11.21; Al109 3.62 2.98 11.60; O128 1.90 4.71 14.72; H151 4.33 4.76 15.99; Si155 1.37 3.98 15.99; I156 2.19 1.60 16.11; I157 5.83 4.12 15.99; I158 -1.11 3.80 16.10; I159 2.08 5.03 18.10", "the path's end": "Al100 1.69 5.22 11.28; Al109 3.59 3.12 11.79; O128 3.28 4.45 13.13; H151 8.57 2.61 17.08; Si155 3.37 4.50 14.70; I156 3.81 2.30 15.78; I157 8.24 2.78 15.50; I158 1.24 5.24 15.79; I159 5.04 6.00 15.70"}, "run_times": ["search for the step's paths with the learned potential PET-MAD and D3(BJ) (159 atoms): 10,616 s on 16 vCPUs (AMD EPYC).", "first guesses at the step's saddles with the learned potential PET-MAD and D3(BJ) (159 atoms): 697 s on 16 vCPUs (AMD EPYC).", "searches for saddles and their ends with a learned potential, and not DFT, 3 runs (159 atoms): 30 to 432 s each on one shared H100.", "turning groups about their bonds, with no energies: 4 s on 4 vCPUs (AMD EPYC).", "relaxations with a learned potential, and not DFT, 2 runs (157 to 159 atoms): 24 to 42 s each on one shared H100.", "checks of the proposed structures with the learned potential PET-MAD and D3(BJ), 2 runs (159 atoms): 35 to 217 s each on 8 vCPUs (Intel Xeon).", "r²SCAN+rVV10 relaxation in VASP, with the learned potential PET-MAD choosing the steps, 11 runs (154 to 159 atoms): 411 to 5,336 s each on 32 vCPUs (AMD EPYC, Intel Xeon).", "r²SCAN+rVV10 single point in VASP, after a rough start in RPBE, 17 runs (154 to 159 atoms): 290 to 1,636 s each on 32 vCPUs (AMD EPYC, Intel Xeon).", "r²SCAN+rVV10 relaxation of a molecule in VASP, with the learned potential PET-MAD choosing the steps, 2 runs (2 to 5 atoms): 43 to 199 s each on 8 vCPUs (Intel Xeon).", "r²SCAN+rVV10 single point of a molecule in VASP, after a rough start in RPBE, 2 runs (2 to 5 atoms): 79 to 610 s each on 8 vCPUs (AMD EPYC, Intel Xeon).", "r²SCAN+rVV10 search for saddles and their ends in VASP, with the learned potential PET-MAD choosing the steps (159 atoms): 26,961 s on 32 vCPUs (Intel Xeon).", "search for the lowest product with the learned potential PET-MAD and D3(BJ) (159 atoms): 295 s on 16 vCPUs (Intel Xeon).", "relaxations with the learned potential PET-MAD and D3(BJ) (157 atoms): 246 s on 16 vCPUs (Intel Xeon).", "rev-vdW-DF2 single point in VASP, after a rough start in RPBE, 8 runs (154 to 159 atoms): 304 to 889 s each on 16 vCPUs (AMD EPYC, Intel Xeon).", "RPBE single point in VASP, after a rough start in RPBE, 8 runs (154 to 159 atoms): 177 to 714 s each on 16 vCPUs (AMD EPYC, Intel Xeon).", "HSE06-D3(BJ) single point in VASP, after a rough start in RPBE, 8 runs (154 to 159 atoms): 907 to 2,869 s each on 32 vCPUs (AMD EPYC, Intel Xeon).", "rev-vdW-DF2 single point of a molecule in VASP, after a rough start in RPBE, 2 runs (2 to 5 atoms): 40 to 1,638 s each on 8 vCPUs (AMD EPYC, Intel Xeon).", "RPBE single point of a molecule in VASP, after a rough start in RPBE, 2 runs (2 to 5 atoms): 23 to 486 s each on 8 vCPUs (AMD EPYC).", "HSE06-D3(BJ) single point of a molecule in VASP, after a rough start in RPBE, 2 runs (2 to 5 atoms): 19 to 39 s each on 8 vCPUs (AMD EPYC, Intel Xeon).", "r²SCAN+rVV10 force constants by finite differences in VASP, 7 runs (154 to 159 atoms): 3,307 to 6,561 s each on 32 vCPUs (AMD EPYC, Intel Xeon).", "r²SCAN+rVV10 force constants by finite differences in VASP, 2 runs (2 to 5 atoms): 373 to 976 s each on 8 vCPUs (AMD EPYC)."]}